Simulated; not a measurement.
{"formula": "Y5Ni2Ga", "space_group": "I4/mcm", "property": "plasma frequency and Fermi velocity", "method": {"name": "r²SCAN", "program": "The DFT code and BoltzTraP2 26.3.1", "known_error": "In our tests on 28 metals, its plasma frequencies missed the measured ones by 13% in the median and were mostly too high, most of all in the magnets Fe and FeSn, at 1.7 and 2.6 times the measured."}, "notes": ["BoltzTraP2 interpolated the bands from 905 irreducible k-points. The sums over the Fermi surface are at 300 K, without spin–orbit coupling. The plasma frequency is Drude's, unscreened. All electrons are taken to have one mean free path λ, which isn't calculated. Correlations that make electrons heavier are left out.", "These are the figures of the magnetic order that is given, and can change much with that order."], "caution": "The crystal's structure or ground state is in some doubt; see the notes after the results.", "structure": {"cell": {"a": 7.609, "c": 13.082}, "sites": [["Y", "4c", 0, 0, 0], ["Y", "16l", 0.1625, 0.6625, 0.1392], ["Ni", "8h", 0.3764, 0.8764, 0], ["Ga", "4a", 0, 0, 0.25]], "relaxed_in": "r²SCAN", "starting_structure": "a calculated one from the Alexandria database"}, "values": {"plasma_frequency_eV": 2.16, "rms_fermi_velocity_1e5_m_per_s": 2.17, "resistivity_times_mean_free_path_1e-16_ohm_m2": 25.0, "lowest_plasma_frequency_eV": 2.15, "highest_plasma_frequency_eV": 2.18, "resistivity_times_mean_free_path_along_best_axis_1e-16_ohm_m2": 24.4, "resistivity_times_mean_free_path_along_worst_axis_1e-16_ohm_m2": 25.4, "spin_polarisation_of_current_percent": -10}, "ground_state": {"method": "r²SCAN", "program": "dft", "energy_above_hull_meV_per_atom": 25, "magnetic_order": "ferromagnetic", "kind_of_order_is_decided_in_this_method": false}, "notes_on_the_results": {"notes": ["The plasma frequency is 2.15 eV in the ab plane and 2.18 along c, with a root mean square of 2.16.", "The resistivity times λ is 25.4 × 10⁻¹⁶ Ω m² in the ab plane and 24.4 along c, with a harmonic mean of 25.0.", "The mean plasma frequency is 1.45 eV for the majority spin and 1.60 eV for the minority spin, which add in squares. In these sums the two spins have 0.50 and 0.40 states per eV and atom, with root-mean-square velocities of 1.96 and 2.40 × 10⁵ m/s. With one relaxation time, the current's spin polarisation is 10%, in favour of the minority spin.", "The remaining notes are on the crystal's structure and ground state.", "The magnetic order is undecided, since the lowest states are too close to rank with confidence. DFT often gives a metal weak moments that the real one lacks, so this one's may not be real."]}, "run_times": {"this_property": ["r²SCAN single point with band energies, 10 runs (16 atoms, 245 k-points, spin-polarised): from 35 s (bands at 27 k-points) to 2.7 min (bands at 320 k-points) on 16 vCPUs (AMD EPYC), summing to 16 min.", "BoltzTraP2, band interpolation and Boltzmann transport, 5 runs (16 atoms): from 5 s (20 bands, 27 irreducible k-points) to 17 s (21 bands, 905 irreducible k-points) on 4 vCPUs (AMD EPYC), summing to 38 s.", "Together these used 4.2 vCPU-hours."]}}